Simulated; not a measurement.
{"formula": "LiAgIn2S4", "space_group": "I-42m", "property": "band gap", "method": {"name": "HSE06, without phonons or spin–orbit coupling, but for the values that name the coupling", "program": "dft", "known_error": "In our tests on 80 compounds of Cu or Ag, HSE06 missed the measured gap by 0.35 eV on average, and was usually too narrow."}, "caution": "The crystal's structure or ground state is in some doubt; see the notes after the results.", "structure": {"cell": {"a": 5.647, "c": 11.828}, "sites": [["Li", "2a", 0, 0, 0], ["Ag", "2b", 0, 0, 0.5], ["In", "4d", 0, 0.5, 0.25], ["S", "8i", 0.2401, 0.2401, 0.1255]], "relaxed_in": "r²SCAN", "starting_structure": "a calculated one from the Alexandria database"}, "values": {"band_gap_eV": 2.13, "gap_type": "direct", "valence_top_at": "Γ", "conduction_bottom_at": "Γ", "least_direct_gap_eV": 2.13, "band_gap_with_spin_orbit_eV": 2.11}, "ground_state": {"method": "r²SCAN", "program": "dft", "energy_above_hull_meV_per_atom": 6, "band_gap_eV": 1.5, "magnetic_order": "none"}, "notes_on_the_results": {"notes": ["The gap with spin–orbit coupling is HSE06's, less the 0.02 eV that the coupling takes from the gap in r²SCAN on this structure.", "The remaining notes are on the crystal's structure and ground state.", "Another structure of this formula, one from OQMD in space group I-4, lies 5 meV per atom below the crystal."]}, "run_times": {"this_property": ["HSE06 single point with band energies (8 atoms, 75 k-points, bands at 4 k-points): 27 s on 16 vCPUs (Intel Xeon).", "r²SCAN+SOC single point with band energies (8 atoms, 75 k-points, with a search for the band edges over many further k-points): 26 s on 16 vCPUs (Intel Xeon).", "Together these used 14 vCPU-minutes.", "Of these, the runs added for a study of the band edges with spin–orbit coupling (methods run: r²SCAN+SOC) used 6.9 vCPU-minutes.", "A calculation may also rest on runs that weren't added for it."]}}